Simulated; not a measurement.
{"formula": "C16H16BrF3O2", "space_group": "P2_1", "property": "effective masses", "method": {"name": "r²SCAN+rVV10 without spin–orbit coupling or phonons, as the bare bands' conductivity masses, averaged over each edge's carriers at 300 K", "program": "The DFT code and BoltzTraP2 26.3.1"}, "notes": ["A carrier's mass is the harmonic mean over directions.", "The distance to the next band is the least at one k-point, among the states within 0.1 eV of the edge.", "A density-of-states mass gives the effective density of states at 300 K, and can lie under the conductivity mass where a band isn't parabolic.", "Values are capped at 50 mₑ. A heavier mass is only rough, and the interpolation's noise can make it far too light.", "Coordinates of k are in the reciprocal axes of the conventional cell.", "The remaining notes are on the crystal's structure and ground state.", "In a crystal of molecules, the gap in r²SCAN+rVV10 was typically 35 to 45% narrower than by G₀W₀ in our tests."], "caution": "Some of these results are doubtful; see the notes after them.", "values": {"electron_mass_mₑ": 15, "electron_masses_by_direction_mₑ": {"along b": 5.7, "at 10° from [101]": "over 50", "at 15° from [10−1]": "over 50"}, "electron_density_of_states_mass_mₑ": 17, "effective_density_of_conduction_states_at_300_K_per_cm3": 1.7e+21, "conduction_bottom_at": "zone-boundary point k = (0, 0.5, 0.5)", "distance_to_the_next_conduction_band_eV": 0.0, "hole_mass_mₑ": 16, "hole_masses_by_direction_mₑ": {"along b": 9.0, "at 2° from c": 14, "at 2° from the normal to the bc plane": "over 50"}, "hole_density_of_states_mass_mₑ": 7.9, "effective_density_of_valence_states_at_300_K_per_cm3": 5.5e+20, "valence_top_at": "zone-boundary point k = (0.5, 0, −0.5)", "distance_to_the_next_valence_band_eV": 0.04}, "structure": {"cell": {"a": 11.159, "b": 5.325, "c": 12.267, "beta": 100.58}, "sites": [["C", "2a", 0.0032, 0, 0.2893], ["C", "2a", 0.0055, 0.7203, 0.6501], ["C", "2a", 0.0781, 0.2724, 0.4452], ["C", "2a", 0.0879, 0.443, 0.8094], ["C", "2a", 0.1002, 0.8361, 0.3261], ["C", "2a", 0.1167, 0.1746, 0.9685], ["C", "2a", 0.1725, 0.1044, 0.4805], ["C", "2a", 0.1851, 0.887, 0.4216], ["C", "2a", 0.1897, 0.573, 0.8458], ["C", "2a", 0.1973, 0.377, 0.0286], ["C", "2a", 0.2653, 0.2855, 0.1409], ["C", "2a", 0.2734, 0.4987, 0.9503], ["C", "2a", 0.3423, 0.4899, 0.2075], ["C", "2a", 0.3734, 0.3282, 0.9237], ["C", "2a", 0.3803, 0.422, 0.3299], ["C", "2a", 0.4586, 0.1866, 0.3508], ["H", "2a", 0.0701, 0.4423, 0.4916], ["H", "2a", 0.0777, 0.8548, 0.6771], ["H", "2a", 0.109, 0.6658, 0.2801], ["H", "2a", 0.1338, 0.5263, 0.0425], ["H", "2a", 0.1967, 0.2184, 0.1874], ["H", "2a", 0.2119, 0.735, 0.8005], ["H", "2a", 0.2594, 0.7583, 0.4498], ["H", "2a", 0.2901, 0.6658, 0.2003], ["H", "2a", 0.298, 0.3966, 0.3657], ["H", "2a", 0.3214, 0.1221, 0.13], ["H", "2a", 0.3195, 0.6645, 0.9904], ["H", "2a", 0.424, 0.5273, 0.1727], ["H", "2a", 0.4104, 0.0211, 0.3125], ["H", "2a", 0.4302, 0.5805, 0.3735], ["H", "2a", 0.4577, 0.7069, 0.6826], ["H", "2a", 0.4844, 0.1487, 0.4396], ["O", "2a", 0.0616, 0.224, 0.8617], ["O", "2a", 0.0954, 0.9758, 0.0074], ["Br", "2a", 0.2856, 0.1806, 0.6116], ["F", "2a", 0.3297, 0.0979, 0.8898], ["F", "2a", 0.4258, 0.4214, 0.8419], ["F", "2a", 0.4636, 0.2904, 0.0112]], "relaxed_in": "r²SCAN+rVV10", "starting_structure": "a measured one from the Crystallography Open Database"}, "ground_state": {"method": "r²SCAN+rVV10", "program": "dft", "energy_above_hull_meV_per_atom": 193, "magnetic_order": "none"}, "notes_on_the_results": {"notes": ["The conduction band comes within 0.02 eV of its bottom at the zone-boundary point k = (0.5, 0, −0.5) too.", "Electrons, whose edge lies at the zone-boundary point k = (0, 0.5, 0.5): 5.67 mₑ along b, 96 at 10° from [101] and 140 at 15° from [10−1], with a harmonic mean of 15.5. Their band comes within 0.02 eV of that edge at the zone-boundary point k = (0.5, 0, −0.5), where the gap counts as direct. Their density-of-states mass, with all bands and valleys, is 16.6 mₑ. Two bands meet at the edge, to within 5 meV.", "Holes, whose edge lies at the zone-boundary point k = (0.5, 0, −0.5): 8.99 mₑ along b, 14.2 at 2° from c and 290 at 2° from the normal to the bc plane, with a harmonic mean of 16.2. Their density-of-states mass, with all bands and valleys, is 7.86 mₑ. At the edge's own wavevector, the next band lies 0.20 eV lower. Among the states within 0.1 eV of the edge, that vertical distance falls to about 0.04 eV.", "HSE06 puts a band edge in another valley, so the masses may differ from these.", "The remaining notes are on the crystal's structure and ground state.", "Its volume ends 5% smaller than in the measured structure from which it began. The calculation leaves out thermal and zero-point expansion."], "on_the_method": {"known_error": "We have no test on crystals of molecules or on bands as narrow as its electrons' and holes', whose masses depend strongly on the functional, and whose real carriers often hop as small polarons."}}, "run_times": {"this_property": ["r²SCAN+rVV10 single point with band energies, 5 runs (76 atoms, 16 k-points): from 12 s (bands at 1 k-point) to 2.6 min (bands at 320 k-points) on 16 vCPUs, summing to 7.5 min.", "BoltzTraP2, band interpolation and Boltzmann transport (76 atoms, 4 bands, 148 irreducible k-points): 3 s on 4 vCPUs (Intel Xeon).", "Together these used 2.0 vCPU-hours."]}}